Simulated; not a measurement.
{"formula": "TiNi9In2", "space_group": "P4/mmm", "property": "magnetocrystalline anisotropy and orbital moments", "method": {"name": "r²SCAN with spin–orbit coupling, in the projected form, by second variation, summed by tetrahedra, without the spins' canting", "program": "dft", "known_error": "On 20 ferromagnetic metals in our tests, given their measured structures and orders, it had the measured easy direction for 16 and the anisotropy constant within a factor of two for 10, but another order can reverse its sign. r²SCAN has no unique form for spins that can tilt. On 60 random magnets with small cells, in the DFT code but with smearing, older PAW data and coarser k-meshes, the spin–orbit part in its multicollinear form, which we trust less, differed from the projected form's by a median of 21%, and had the other sign for 6."}, "notes": ["The anisotropy is for 0 K, and includes the dipolar energy. We haven't tested the orbital moments against measurements.", "An element's sites are numbered as they come in the structure."], "caution": "Some of these results are doubtful; see the notes after them.", "structure": {"cell": {"a": 3.66, "c": 10.929}, "sites": [["Ti", "1a", 0, 0, 0], ["Ni", "1c", 0.5, 0.5, 0], ["Ni", "2e", 0, 0.5, 0.5], ["Ni", "2h", 0.5, 0.5, 0.3298], ["Ni", "4i", 0, 0.5, 0.1567], ["In", "2g", 0, 0, 0.3296]], "relaxed_in": "r²SCAN", "starting_structure": "a calculated one from the Alexandria database"}, "values": {"anisotropy_constant_MJ_per_m3": -0.043, "anisotropy_energy_meV_per_magnetic_atom": -0.0043, "easy_plane_at_right_angles_to": "c", "direction_is_clear_of_the_k_point_error": false, "spin_magnetisation_T": 0.13, "orbital_moments_μB": {"spins along c": {"Ti": -0.003, "Ni1": 0.01, "Ni2": 0.024, "Ni3": 0.016, "Ni4": 0.014}, "spins along a": {"Ti": -0.002, "Ni1": 0.011, "Ni2": 0.023, "Ni3": 0.025, "Ni4": 0.011}}}, "ground_state": {"method": "r²SCAN", "program": "dft", "energy_above_hull_meV_per_atom": 42, "magnetic_order": "ferromagnetic"}, "notes_on_the_results": {"notes": ["Spin–orbit coupling is added to the collinear state by second variation. In r²SCAN the spin moments within atomic spheres are Ti −0.12, Ni1 0.20, Ni2 0.33, Ni3 0.27, Ni4 0.20 μB.", "The spins come out lying in the plane at right angles to c. Along c they cost 0.0043 meV per magnetic atom more, so K = −0.043 MJ/m³, to within about 0.025 from the k-points and how they are summed. K is too near its error, so which direction is easier isn't settled.", "In meV per magnetic atom, the energy along a less that along c is made of +0.0004 from spin–orbit coupling in second variation with smearing, −0.0047 from removing the smearing and −0.0001 from the dipolar fields between the atoms (without a sample's shape). Half the change in each element's spin–orbit energy is Ti +0.0001, Ni +0.0018, In −0.0012. That splits what two elements cause together equally between them, and would add up to the first part if second order were exact. The shares leave out what removing the smearing adds, so they are at best a rough guide to which element causes the anisotropy.", "Orbital moments are means over a site's atoms, projected on orthogonalised (Löwdin) atomic orbitals, in second variation, and positive where parallel to the atom's spin.", "The anisotropy field 2|K|/M would be 0.82 T, but no field, magnetic hardness or energy product is given as a value, since K's sign isn't settled.", "The elements' parts nearly cancel, so second variation may be far off a self-consistent result.", "The dipolar part is summed over the spin density of the run without spin–orbit coupling. It leaves out each atom's field on itself, taking an atom to be all the points that lie nearest to it.", "In its projected form, r²SCAN sees the spin density only along the direction that is being tested, so a tilt of the spins away from that direction has no exchange field. Symmetry lets the spins cant when they lie along some of these directions. The projected form leaves out the energy of that canting, which can exceed the whole anisotropy, and reverse its sign.", "By the DFT code's own check, second variation's spin–orbit part may be off even in sign, through terms of higher order in the coupling or too coarse a k-mesh.", "The finest k-mesh has 2,304 points. The directions' energies are summed on it by tetrahedra, which have no smearing but converge more slowly with the k-mesh. The density, the spin and orbital moments and the elements' shares have a Gaussian smearing of 0.1 eV. The PAW data and the cutoff, of 528 eV, are the defaults of the DFT code.", "The remaining notes are on the crystal's structure and ground state.", "DFT often gives a metal weak moments that the real one lacks, so this one's may not be real."]}, "run_times": {"this_property": ["r²SCAN single point (12 atoms, 288 k-points, spin-polarised): 81 s on 4 vCPUs (Intel Xeon).", "NumPy and SciPy, dipolar sum over the spin density: 17 s on 4 vCPUs (Intel Xeon).", "r²SCAN single point with force-theorem magnetic anisotropy, continued from the converged state (12 atoms, 288 k-points, 2,304-point k-mesh for the non-self-consistent bands, spin-polarised): 11 min on 4 vCPUs (Intel Xeon).", "Together these used 49 vCPU-minutes."]}}